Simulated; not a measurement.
{"formula": "LaFeAl9", "space_group": "P6_3/mmc", "property": "magnetic ground state among collinear orders", "method": {"name": "r²SCAN", "program": "dft", "known_error": "On metals of V to Ni other than oxides and halides in our tests, it told rightly whether a magnet has a net moment or is an antiferromagnet in 82 of 96, made strong magnets' net moments 14% too large on average, and gave moments to 13 of 22 that have no magnetic order. Its competing phases and elements may have used any of our builds. Put on one zero, their energies agreed within 0.13 meV per atom in nine of ten, but about one magnetic run in fifty ended in another state."}, "notes": ["r²SCAN puts the magnetic metals Cr, Fe and Co too low in energy beside many of their compounds, so one that has been made can seem unstable, most of all where that element is among its competing phases."], "structure": {"cell": {"a": 7.342, "c": 8.239}, "sites": [["La", "2b", 0, 0, 0.25], ["Fe", "2c", "1/3", "2/3", 0.25], ["Al", "6h", 0.526, 0.052, 0.25], ["Al", "12k", 0.2099, 0.4198, 0.0214]], "relaxed_in": "r²SCAN", "starting_structure": "a guess, made by putting other elements into another crystal's structure, and relaxing or resizing it with learned potentials"}, "values": {"magnetic_order": "none", "kind_of_order_is_decided_in_this_method": true, "net_moment_μB_per_formula_unit": 0.0}, "ground_state": {"method": "r²SCAN", "program": "dft", "energy_above_hull_meV_per_atom": 9}, "notes_on_the_results": {"notes": ["No lower state came from starting with parallel or opposed spins."]}}